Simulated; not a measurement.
{"formula": "Ag2HgSiS4", "space_group": "I-42m", "property": "elastic stiffness", "method": {"name": "r²SCAN, from the stresses under strains of about 1% with the atoms relaxed, at 0 K", "program": "dft", "known_error": "In our tests of r²SCAN on semiconductors and insulators without moments, the bulk modulus was typically 6% from the measured one (167 crystals), and the shear modulus 4%, mostly too high (57)."}, "notes": ["The constants are the independent ones, in Voigt's notation, with x along a and y in the plane of a and b.", "The first three moduli are a polycrystal's, as Hill's means of Reuss's and Voigt's bounds, and they give the sound speeds and the Debye temperature. The hydrostatic bulk modulus is a single crystal's, in the limit of zero pressure. The minimum conductivity is Cahill's estimate of what vibrations alone would carry in the same solid fully disordered, at high temperature, and isn't the crystal's.", "An elastically stable crystal can still have unstable vibrations.", "The values leave out spin–orbit coupling.", "The remaining notes are on the crystal's structure and ground state.", "r²SCAN puts Cu's and Ag's filled d levels too high, so such a compound's gap is typically 0.6 to 1.1 eV too narrow, and can close."], "caution": "The crystal's structure or ground state is in some doubt; see the notes after the results.", "values": {"bulk_modulus_GPa": 62.8, "shear_modulus_GPa": 16.6, "young_modulus_GPa": 45.7, "poisson_ratio": 0.38, "elastically_stable": true, "elastic_constants_GPa": {"C11": 77.4, "C12": 56.1, "C13": 54.7, "C33": 79.8, "C44": 19.0, "C66": 25.9}, "density_g_per_cm3": 5.3, "hydrostatic_bulk_modulus_GPa": 62.8, "bulk_modulus_bounds_GPa": [62.8, 62.8], "shear_modulus_bounds_GPa": [15.7, 17.4], "universal_anisotropy_index": 0.52, "bulk_over_shear_modulus": 3.79, "young_moduli_along_x_y_z_GPa": [31.2, 31.2, 35.0], "linear_compressibilities_along_x_y_z_per_TPa": [5.38, 5.38, 5.16], "longitudinal_sound_speed_km_per_s": 4.0, "transverse_sound_speed_km_per_s": 1.77, "mean_sound_speed_km_per_s": 1.99, "debye_temperature_K": 211, "minimum_lattice_thermal_conductivity_W_per_m_K": 0.53}, "structure": {"cell": {"a": 5.566, "c": 11.575}, "sites": [["Ag", "4d", 0, 0.5, 0.25], ["Hg", "2a", 0, 0, 0], ["Si", "2b", 0, 0, 0.5], ["S", "8i", 0.2155, 0.2155, 0.3873]], "relaxed_in": "r²SCAN", "starting_structure": "a calculated one, made by putting other elements into a structure from the Materials Project or the Crystallography Open Database and relaxing it with the learned potential PET-OMat"}, "ground_state": {"method": "r²SCAN", "program": "dft", "energy_above_hull_meV_per_atom": 10, "magnetic_order": "none"}, "notes_on_the_results": {"notes": ["The remaining notes are on the crystal's structure and ground state.", "The crystal lies 10 meV per atom above another structure of this formula, one built by analogy with a form of Cu₂HgSiS₄, in space group Pmn2_1."]}, "run_times": {"this_property": ["r²SCAN relaxation in a fixed cell for the elastic constants, 5 runs (8 atoms, 288 k-points): from 5 s (1 step) to 47 s (8 steps) on 16 vCPUs (AMD EPYC), summing to 2.7 min.", "r²SCAN single point for the elastic constants (8 atoms, 288 k-points): 7 s on 4 vCPUs (AMD EPYC).", "Together these used 43 vCPU-minutes."]}}